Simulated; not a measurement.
{"step": "SiClF* → SiF* + Cl*", "face": "tetragonal MoSi₂(112)", "about": "Part of a network of reactions for the thermal atomic layer deposition of MoSi2 on itself. The slab was cut from the crystal at rev-vdW-DF2's lattice (a = 3.215, c = 7.867 Å), and is 8.3 Å thick, with its lowest 57% of atoms held and Si outermost. In rev-vdW-DF2 it had the lowest surface energy of 19 endings of 9 low-index faces that aren't polar, each in its smallest cell, at chemical potentials midway between those of the film's equilibria with its two neighbouring solids. In rev-vdW-DF2's tests of this slab with Cl, CO and an adatom, a finer k-mesh than the energies' moved an energy of adsorption by up to 0.02 eV (1.8%), a wider cell (where the site was the same) by 0.03 eV (2.3%), and more held layers by 0.09 eV (7.4%), where the percentages are of those energies' mean size. Its outer atoms shift off their symmetric places, in patterns that lie within 0.02 eV a cell of one another. The film is taken to be this form of the crystal, though it may grow in another, or be amorphous.", "method": "Plane-wave PAW DFT in our DFT code. rev-vdW-DF2 made the structures and vibrations, from starts that learned potentials proposed, and r²SCAN+rVV10, optB88-vdW and RPBE are single points on those structures. optB88-vdW is close kin to rev-vdW-DF2, so their agreement shows little, and RPBE has no dispersion, so it binds large fragments too weakly. A star marks what is adsorbed. Each fragment is alone in its cell on a clean face, where a film that grows is crowded and rough. Energies are electronic, with no zero-point energy unless they say so. The slab is Mo24Si60, with its lowest 48 atoms held, in a cell of 1.24 nm² by 25 Å, with a dipole correction. Its k-mesh is 2×2 shifted for structures and 3×3 for energies, which are extrapolated from a Gaussian smearing of 0.2 eV. Each energy had a search for lower electronic states. rev-vdW-DF2's also tested for a magnet, and the other methods have spin only where it found one. Wavenumbers are with the slab held still, so by the reduced mass the stretch of a bond to one of its atoms is too low, by up to about half where that atom is much the lighter. Reactants and products are each at their lowest found, and apart, from runs that aren't among those timed here. Atoms count as bonded within 1.22 times the sum of their covalent radii plus 0.1 Å, and hollows of different stacking aren't told apart.", "search": "The learned potential PET-MAD began 18 scans and 40 guesses with the bonds half made, and refined the lowest, which it also tried at 24 other places. Another learned potential climbed from 32 copies of the lowest tops. DFT tried 4 of the lowest paths, and a lower one may exist. Moves between sites and conformers are taken to be faster than the step. One calculator jumped between all these structures, which is the likely cause of any warning on its trajectory's energy.", "known_errors": ["Against 15 barriers of small molecules on Ru, Rh, Ir and NiAl, derived from measurements (three are those of functionals that match molecular beams, one of them RPBE), the mean absolute error was 0.41 eV (46% of the mean size) in rev-vdW-DF2, 0.50 (55%) in r²SCAN+rVV10, 0.35 (39%) in optB88-vdW and 0.16 (18%) in RPBE. On average rev-vdW-DF2 put the 7 from the gas 0.56 eV (77%) too low, the 5 splittings on the surface 0.29 eV (31%) too low and the 3 recombinations 0.28 eV (22%) too high. In rev-vdW-DF2, 29 differences between them of over 0.2 eV (0.87 on average) were 58% off, and 86% had the right sign. So rev-vdW-DF2 missed our pass mark (0.2 eV and 25%, with differences under 50% off and 85% right in sign). RPBE met it. Trends between faces are barely tested. No measured case had a halogen, a precursor or a large ligand, or was on Mo or a silicide.", "A random 162 steps were searched again on PET-MAD alone, about three times as hard and from another seed. In rev-vdW-DF2 its top was over 0.1 eV lower (about 14% of a typical barrier) in 24, and that much higher in 11. Only 10 of the lower ones were converged saddles that lead to the products, and those were at most 0.5 eV lower.", "As a test of the program alone, VASP made r²SCAN+rVV10 single points on the same structures for 1099 steps of smaller fragments without spin. Its barriers differed from our DFT code's by a mean 0.004 eV (0.6% of their mean size), and by at most 0.03."], "outcome": "The top is a saddle that was converged on DFT's forces, with a negative curvature along its mode. DFT relaxations from its two sides gave the structures before and after it. Those could stop at 0.05 eV/Å, so either may be a shelf and no true minimum.", "top_above_the_reactants_eV": {"rev-vdW-DF2": 0.31, "r²SCAN+rVV10": 0.38, "optB88-vdW": 0.34, "RPBE": 0.34, "range": "0.07 eV, 20% of their mean size (0.07 eV without RPBE)"}, "reaction_energy_eV": {"rev-vdW-DF2": -0.19, "r²SCAN+rVV10": -0.21, "optB88-vdW": -0.1, "RPBE": -0.26, "range": "0.16 eV, 84% of their mean size (0.11 eV without RPBE)", "signs": "agree"}, "rates": {"about": "By transition-state theory, at kT/h over the highest in free energy of the top and the two sides, with no tunnelling, diffusion or count of equivalent paths. Where two fragments meet, a constant is per site, and is to be multiplied by both coverages. The adsorbate's atoms vibrate harmonically on a rigid slab, with imaginary modes and those under 50 cm⁻¹ raised to that, which understates the entropy of what is loosely bound.", "°C": [200, 300, 400], "forward": {"rev-vdW-DF2_zero_point_change_to_the_top_eV": -0.02, "rev-vdW-DF2_prefactor_over_the_top_at_300_°C_per_s": "2.3e+12", "log10_rate_constant_per_s": {"rev-vdW-DF2": [9.2, 9.8, 10.2], "r²SCAN+rVV10": [8.4, 9.1, 9.6], "optB88-vdW": [8.9, 9.5, 10.0], "RPBE": [8.9, 9.5, 9.9], "range": [0.8, 0.7, 0.6], "range_without_RPBE": [0.8, 0.7, 0.6]}}, "backward": {"rev-vdW-DF2_zero_point_change_to_the_top_eV": 0.0, "rev-vdW-DF2_prefactor_over_the_top_at_300_°C_per_s": "1.6e+12", "log10_rate_constant_per_s": {"rev-vdW-DF2": [6.9, 7.9, 8.5], "r²SCAN+rVV10": [5.8, 6.9, 7.7], "optB88-vdW": [7.6, 8.4, 8.9], "RPBE": [5.8, 6.9, 7.7], "range": [1.8, 1.5, 1.2], "range_without_RPBE": [1.8, 1.5, 1.2]}}}, "in_rev-vdW-DF2": {"apart": {"SiClF*": "Si to 1 Mo and 1 Si", "Cl*": "Cl to 1 Si", "SiF*": "Si to 1 Mo and 4 Si"}, "along_the_path": {"before": {"eV_against_the_top_on_the_structures_mesh": -0.29, "parting_Si2–Cl3_Å": 2.1, "bonded": "Si to 1 Mo and 1 Si"}, "top": {"eV_against_the_top_on_the_structures_mesh": 0.0, "parting_Si2–Cl3_Å": 2.33, "bonded": "Si to 1 Mo and 2 Si; Cl to 1 Si"}, "after": {"eV_against_the_top_on_the_structures_mesh": -0.54, "parting_Si2–Cl3_Å": 3.64, "bonded": "Si to 1 Mo and 2 Si; Cl to 1 Si"}}, "at_the_top": {"bonds_to_the_slab_Å": {"Si2–Si(s)": [2.37, 2.75], "Si2–Mo(s)": [2.46], "Cl3–Si(s)": [2.49]}, "own_bonds_Å": {"F1–Si2": 1.62, "Si2–Cl3": 2.33}, "bader_charge_e": -0.37, "bader_charges_e": {"F1": -0.86, "Si2": 1.14, "Cl3": -0.65}, "work_function_eV": {"clean": 4.58, "with_it": 4.81}, "d_band_centre_of_the_bonded_atoms_when_clean_eV": -0.28, "largest_move_of_a_slab_atom_Å": 0.45, "wavenumbers_cm-1": "54i 67 103 134 198 241 285 326 806", "structure_Å": "F1 0.00 0.00 2.33; Si2 0.90 -0.82 1.26; Cl3 0.47 -2.85 2.30; Mo(s) 0.77 -1.31 -1.15; Si(s) -0.02 1.06 -0.52; Si(s) 2.90 0.04 0.31; Si(s) -0.41 -3.17 -0.01"}}, "doubts": ["Some of these results are doubtful; see the notes after them."], "notes_on_the_results": {"doubts": ["SiF* moves distant atoms of the slab by up to 0.43 Å, so its energy may include a change of the face itself."]}, "run_times": ["a search for a fragment's poses with the learned potential PET-MAD (87 atoms): 388 s on 16 vCPUs (AMD EPYC).", "a search for a step's saddles with the learned potential PET-MAD (87 atoms): 612 s on 16 vCPUs (AMD EPYC).", "rev-vdW-DF2 search for a saddle and its ends in our DFT code, with the learned potential PET-MAD choosing the steps, 2 runs (87 atoms): 403 to 935 s each on 16 vCPUs (AMD EPYC).", "rev-vdW-DF2 relaxation of a slab in our DFT code (84 atoms): 23 s on 16 vCPUs (AMD EPYC).", "rev-vdW-DF2 single point on a slab in our DFT code, with a search for lower electronic states, 3 runs (84 to 87 atoms): 16 to 333 s each on 16 vCPUs (AMD EPYC).", "r²SCAN+rVV10 single point on a slab in our DFT code, with a search for lower electronic states, 2 runs (84 to 87 atoms): 92 to 123 s each on 16 vCPUs (AMD EPYC).", "optB88-vdW single point on a slab in our DFT code, with a search for lower electronic states, 2 runs (84 to 87 atoms): 29 to 48 s each on 16 vCPUs (AMD EPYC).", "RPBE single point on a slab in our DFT code, with a search for lower electronic states, 2 runs (84 to 87 atoms): 41 to 49 s each on 16 vCPUs (AMD EPYC).", "searches for saddles and their ends with a learned potential, and not DFT (87 atoms): 22 s on one shared H100.", "rev-vdW-DF2 force constants of an adsorbate by finite differences in our DFT code (87 atoms): 276 s on 16 vCPUs (AMD EPYC)."]}